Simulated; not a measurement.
{"formula": "Rb2S2", "space_group": "P-62m", "property": "point defect", "of": {"defect": "Br on S's site", "site": ["S", "4h", "1/3", "2/3", 0.1786]}, "method": {"name": "HSE06 supercell at one k-point, with the atoms held where r²SCAN+rVV10 left them after a search in PBEsol, and corrected for its size", "program": "VASP 6.6.1, with our DFT code for the band gap and the permittivities, and pydefect 0.10.1 for the correction", "known_error": "Twenty donors' levels were 0.13 eV from measured ones on average, but the eight deeper than 0.1 eV were 0.3 off and the worst 1.2; it binds localised holes less deeply than our study in r²SCAN, by up to 2 eV in the widest gaps."}, "notes": ["Charges from +1 to −1 were calculated, in a supercell of 48 atoms whose images lie 10.7 Å apart. There, at one mean-value k-point, away from Γ, VASP relaxed 13 defect structures with PBEsol, and then, with r²SCAN+rVV10, the best at each charge that the defect held. A relaxation stops, often at its first step in the second functional, once it is predicted to gain under 4 meV more in the first or 8 meV in the second, and that gain is counted. One that runs out of steps may have up to 50 meV left. The size correction (after Kumagai and Oba) uses a static permittivity of 4.7 to 6.4 by axis. Of two sites it is on the one that is lowest at a charge of +1, by 0.09 eV in PBEsol. Its other charges were started only there, and on another site its levels may differ.", "Only the nearest neighbours are listed, so longer bonds may be left out.", "The remaining notes are on the crystal's structure and ground state.", "The gap in r²SCAN+rVV10 is typically 20 to 30% too narrow, by our tests."], "caution": "Some of these results are doubtful; see the notes after them.", "values": {"host_band_gap_eV": 2.67, "stable_charges": [1, -1], "transition_levels": [{"charges": "+1/-1", "above_valence_band_eV": 1.04, "below_conduction_band_eV": 1.64}]}, "structure": {"cell": {"a": 8.855, "c": 5.981}, "sites": [["Rb", "3f", 0.3054, 0, 0], ["Rb", "3g", 0.6408, 0, 0.5], ["S", "2e", 0, 0, 0.3228], ["S", "4h", "1/3", "2/3", 0.1786]], "relaxed_in": "r²SCAN+rVV10", "starting_structure": "a calculated one from the Materials Project"}, "ground_state": {"method": "r²SCAN+rVV10", "program": "our DFT code", "energy_above_hull_meV_per_atom": 0, "magnetic_order": "none"}, "notes_on_the_results": {"notes": ["VASP then ran HSE06 on four of the defect's structures and on the perfect cell, with the atoms held. Those are the states that were stable in r²SCAN or might become so, and the hybrid hasn't tested any other charge. The valence-band top is the perfect cell's highest level, moved by r²SCAN's step from its k-point to the true top, and the gap of 2.7 eV is HSE06's by our DFT code.", "As the Fermi level rises through the gap, the defect's charge goes from +1 to −1. (+1/−1) lies 1.04 eV above the valence-band top and 1.64 eV below the conduction-band bottom. It takes more than one electron at once (negative U), and there the charge 0 lies 0.27 eV higher.", "Counting from the valence-band top, the study from r²SCAN+rVV10's energies, in the same gap, has (+1/0) unsettled at 0.61 eV; (0/−1) at 1.16 eV. That study's energy at a charge of 0 isn't plain r²SCAN's, whose self-interaction tends to spread a carrier. The trapped hole's energy is taken from its orbital, as calculated in the same structure without that carrier.", "At a charge of +1, it has 6 Rb at 3.30 to 3.48 Å and 1 S at 3.87 Å, where S had 2 S at 2.14 to 3.84 Å and 6 Rb at 3.26 to 3.43 Å (of which 1 S is now 4.62 Å away), and one S atom has moved 2.5 Å away from the defect's site. At a charge of −1, it has 6 Rb at 3.32 to 3.41 Å and 2 S at 3.44 Å, where S had 1 S at 2.14 Å and 6 Rb at 3.26 to 3.43 Å, and lies 0.5 Å off the site, and 2 S atoms have moved 0.8 to 0.9 Å off their sites.", "With self-interaction taken out, the study in r²SCAN traps a hole 1.16 eV from the valence-band top, at a charge of 0. Methods can differ by half an eV or more on such a carrier, even on one structure.", "HSE06 often makes so wide a gap too narrow, by a few tenths of an eV or, in the widest, by over 2 eV, so levels may lie further from one edge or both than is given, and one just inside the true gap may be missed.", "Another form of this crystal is 1 meV per atom lower, so this one may be unstable to a distortion that this supercell can't hold."]}, "run_times": {"this_property": ["Our DFT code, r²SCAN single point, 2 runs (12 atoms): 10 s (36 k-points) and 16 s (175 k-points) on 4 vCPUs (AMD EPYC).", "Our DFT code, r²SCAN single point with band energies (12 atoms, 36 k-points, bands at 45 k-points): 9 s on 16 vCPUs (AMD EPYC).", "Our DFT code, r²SCAN single point with band energies, 2 runs (12 atoms, 36 k-points): 13 s (bands at 13 k-points) and 15 s (bands at 11 k-points) on 4 vCPUs (AMD EPYC).", "Our DFT code, HSE06 single point (12 atoms, 36 k-points): 38 s on 16 vCPUs (AMD EPYC).", "Our DFT code, r²SCAN single point with band energies (12 atoms, 80 k-points, bands at 4 k-points): 12 s on 4 vCPUs (AMD EPYC).", "Our DFT code, r²SCAN DFPT Γ-point phonons, permittivity and Born charges with their ground state (12 atoms, 45 k-points, further k-points of its own for the field's response): 40 s on 16 vCPUs (AMD EPYC).", "pydefect, finite-size charge corrections, 30 runs: 2 to 6 s each on 4 vCPUs, summing to 90 s.", "Its runs, timed or not, include those on the perfect crystal, and the semilocal search for the defect's structures."]}}